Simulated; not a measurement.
{"material": "amorphous Sn₈₀Ga₂₀ oxide", "nominal_atomic_percent": {"Ga": 6.9, "O": 65.52, "Sn": 27.59}, "how_its_cells_were_made": "The learned potential PET-MAD-S 1.6 cooled 6 melts of about 100 atoms (starting temperature 3200 to 3500 K) at 71 to 76 K/ps, with its pressure corrected to DFT's, to 45% of their starting temperature, and then to 300 K in a few ps. VASP, in r²SCAN+rVV10 without spin, then relaxed each glass's atoms and volume at 0 K. Springs kept the hot anions from pairing. So fast a quench leaves more disorder than a real glass has, and the composition may really crystallise or unmix.", "cells": 6, "density": {"method": "The volume that VASP's r²SCAN+rVV10 gave after the learned potential's quench.", "known_error": "It was 4% from the measured density (root mean square) in 45 oxide glasses and dense films.", "g_per_cm3": 6.39}, "thermal_conductivity": {"method": "Calculated by the harmonic theory of Allen and Feldman, in r²SCAN+rVV10 without spin, by our plane-wave PAW DFT code. That relaxed each cell's atoms again at its volume, to 0.003 eV/Å, and found its force constants by perturbation theory, at 500 eV and Γ. They were interpolated to 4×4×4 wavevectors, with the long-ranged forces of the Born charges. A mode's diffusivity sums its couplings to the others by the heat flux, and we gave that sum's delta function a Gaussian's standard deviation of 1.1 to 1.2 meV, which is four spacings of the lower half of the modes. The modes have Bose–Einstein statistics, and the structure is frozen at every temperature. Anharmonicity, the long free paths of sound waves, any electrons' heat and a film's interfaces are left out.", "known_error": "It usually reads low, and it failed its check on films. For about 55 bulk oxide glasses at room temperature, it gave a median 0.8 of the measured value, and 0.65 to 1.1 for eight in ten. About a quarter of those were measured as diffusivities, which we multiplied by our own heat capacities. For 19 oxide and nitride films the median was 0.8 too, but that range was 0.5 to 1.6, and it predicted the changes between one laboratory's films no better than assuming none. In–Zn and In–Ga–Zn oxides read 0.45 to 0.75, and no oxide of Hf or Zr could be checked. Other temperatures are nearly unchecked, and the cold values can be much lower still, as Si₃N₄'s was at 100 K.", "numerical_tests": "In tests on three to fourteen oxide cells each, other k-points, a higher cutoff or HSE06 moved the value at 300 K by under 2%. Twice the atoms moved Al₂O₃'s by 2%, and SiO₂'s by −1 ± 8%. VASP's force constants, with our own sum, agreed within 3% in two cells.", "at_300_k_w_per_m_k": 0.85, "its_standard_error_over_the_cells": 0.009, "by_cell_at_300_k_w_per_m_k": {"1": 0.839, "2": 0.854, "3": 0.816, "4": 0.88, "5": 0.843, "6": 0.87}, "thermal_diffusivity_at_300_k_mm2_per_s": 0.342, "by_temperature_w_per_m_k": {"100 K": 0.444, "150 K": 0.603, "200 K": 0.715, "250 K": 0.794, "300 K": 0.85, "400 K": 0.92, "500 K": 0.958, "600 K": 0.981}}, "minimum_thermal_conductivity": {"method": "Cahill and Pohl's formula, for comparison, with the speeds of sound from Voigt's averages of VASP's r²SCAN+rVV10 elastic constants. For those a learned potential proposed how the ions follow a strain.", "known_error": "For about 75 oxides and nitrides, the value at 300 K was a median 1.0 times the measured one, and 0.7 to 1.6 for eight in ten. Such cells' Young's moduli average about a fifth under the measured ones, so the speeds are probably a tenth low.", "longitudinal_and_transverse_speeds_km_per_s": [5.32, 2.72], "at_300_k_w_per_m_k": 0.98, "at_high_temperature_w_per_m_k": 1.1}, "thermodynamics": {"method": "Our harmonic sums over the same r²SCAN+rVV10 modes of our DFT code, at constant volume.", "known_error": "They weren't checked against measurements. They leave out anharmonicity, expansion, the glass transition and the configurational entropy.", "heat_capacity_j_per_g_k": {"100 K": 0.159, "150 K": 0.24, "200 K": 0.304, "250 K": 0.353, "300 K": 0.389, "400 K": 0.435, "500 K": 0.462, "600 K": 0.478}, "vibrational_entropy_at_300_k_j_per_k_and_mole_of_atoms": 19.3, "zero_point_energy_mev_per_atom": 69.5}, "vibrations": {"method": "Our sums over the same harmonic r²SCAN+rVV10 modes and Allen–Feldman diffusivities of our DFT code, with the cells pooled. A participation ratio is 1 where all atoms share a mode's energy equally.", "known_error": "They weren't checked against measurements. In four cells of various glasses, VASP's wavenumbers agreed within about 5 cm⁻¹ (root mean square). So small a cell describes the lowest band poorly, and overstates a localised mode's participation ratio.", "columns": ["per cent of the modes", "their mean diffusivity in mm²/s", "per cent of the conductivity at 300 K", "their mean participation ratio at Γ", "per cent of the infrared intensity at Γ, by the Born charges of every cell"], "by_wavenumber_per_cm": {"0 to 50": [1.4, 1.062, 5.6, 0.18, 0.2], "50 to 100": [6.5, 0.552, 13.9, 0.27, 1.0], "100 to 150": [9.6, 0.451, 16.4, 0.31, 2.0], "150 to 200": [9.5, 0.409, 14.4, 0.37, 3.6], "200 to 250": [9.4, 0.348, 11.7, 0.4, 6.9], "250 to 300": [8.5, 0.287, 8.2, 0.39, 7.7], "300 to 350": [6.6, 0.231, 4.9, 0.36, 8.5], "350 to 400": [5.9, 0.221, 3.9, 0.28, 9.8], "400 to 450": [5.5, 0.235, 3.6, 0.27, 9.5], "450 to 500": [6.1, 0.279, 4.4, 0.28, 13.2], "500 to 550": [6.3, 0.285, 4.3, 0.28, 11.7], "550 to 600": [5.5, 0.263, 3.1, 0.25, 9.3], "600 to 650": [5.1, 0.246, 2.4, 0.23, 6.0], "650 to 700": [5.1, 0.211, 1.9, 0.2, 4.5], "700 to 750": [4.3, 0.156, 1.0, 0.16, 3.0], "750 to 800": [3.0, 0.069, 0.3, 0.07, 1.9], "800 to 850": [1.5, 0.034, 0.1, 0.04, 1.0], "850 to 900": [0.1, 0.009, 0.0, 0.01, 0.1], "900 to 950": [0.1, 0.001, 0.0, 0.02, 0.0]}}, "dielectric_response": {"method": "Perturbation theory in r²SCAN+rVV10 by our DFT code, on a shifted 2×2×2 mesh, with the ions' part from the harmonic modes at Γ. One soft mode can dominate that part in a cell, so these are medians over every cell.", "known_error": "These weren't themselves checked against measurements. In 356 oxide cells both constants were a median 2% above those of a method in VASP, whose static constant erred by about 25% against measured oxides. That one was 1.6 to 1.8 times too high for five of nine films with much La or Zr, and only 0.4 to 0.6 of the four highest measured constants, those of Nb₂O₅, SrTa₂O₆, LaLuO₃ and a bismuth borate.", "electronic_dielectric_constant": 4.24, "static_dielectric_constant": 14.5, "mean_born_charges_e": {"Ga": 3.15, "O": -2.07, "Sn": 4.13}}, "run_times": ["r²SCAN+rVV10 relaxation, perturbation theory with a field and Allen–Feldman sums in our DFT code, 6 runs (96 to 104 atoms): 614 to 768 s each on 16 vCPUs (AMD EPYC, Intel Xeon)."]}